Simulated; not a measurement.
{"formula": "V4O9", "space_group": "Cmmm", "property": "Bader charges", "method": {"name": "r²SCAN+U (U = 1 eV on V), with Bader's analysis of the density", "program": "our DFT code", "known_error": "In our tests on over 100 crystals, our DFT code's and VASP's mean charges of an element differed by 0.01 e in the median, and by about 0.3 e at most, in perchlorates, where our DFT code's match a calculation with all the electrons."}, "notes": ["Sites are numbered by element in the order of the structure's list, and are given only where an element's atoms differ by 0.05 e or more.", "A Bader charge is not an oxidation state: in a salt it's usually smaller, and in an alloy it also counts how the atoms share the space.", "Our own script averages the atoms' charges, and gives any maximum of the density on a bond between two like atoms of a non-metal or metalloid to those atoms.", "The remaining notes are on the crystal's structure and ground state.", "r²SCAN+U can choose the wrong magnetic order, or give one to a crystal that really has none.", "A U can give moments to a compound with one d electron that really has none, as it does the metal SrVO₃, and VO₂, whose ions really pair."], "caution": "The crystal's structure or ground state is in some doubt; see the notes after the results.", "structure": {"cell": {"a": 8.626, "b": 10.373, "c": 7.29}, "sites": [["V", "8n", 0, 0.204, 0.2284], ["V", "8o", 0.3174, 0, 0.2557], ["O", "4g", 0.3007, 0, 0], ["O", "4h", 0.3465, 0, 0.5], ["O", "4i", 0, 0.1622, 0], ["O", "8n", 0, 0.3733, 0.2431], ["O", "16r", 0.1633, 0.1341, 0.2994]], "relaxed_in": "r²SCAN+U (U = 1 eV on V)", "starting_structure": "a calculated one from the Open Quantum Materials Database"}, "values": {"mean_charges_e": {"V": 2.28, "O": -1.01}, "charges_of_unlike_sites_e": {"V1": 2.31, "V2": 2.26, "O1": -1.05, "O2": -0.93, "O3": -1.0, "O4": -1.12, "O5": -0.98}, "mean_basin_volumes_Å3": {"V": 7.4, "O": 14.8}}, "ground_state": {"method": "r²SCAN+U", "program": "our DFT code", "energy_above_hull_meV_per_atom": 77, "magnetic_order": "ferromagnetic", "kind_of_order_is_decided_in_this_method": false}, "notes_on_the_results": {"notes": ["The remaining notes are on the crystal's structure and ground state.", "Another structure of this formula, a measured one (COD 1528207) in space group Pnma, lies 67 meV per atom below the crystal.", "The magnetic order is undecided, since the lowest states are too close to rank with confidence.", "The gap depends on the order: in r²SCAN+U and on the same k-points, another state, with opposed spins and no net moment, has a gap that is 0.24 eV wider."]}, "run_times": {"this_property": ["Our DFT code, r²SCAN+U single point with Bader charges (26 atoms, 160 k-points, spin-polarised): 41 s on 16 vCPUs (Intel Xeon)."]}}